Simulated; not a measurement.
{"formula": "C7H8ClCuN3O2", "space_group": "P-1", "property": "band gap and magnetic moments under pressure", "method": {"name": "r²SCAN+rVV10, from cells of slightly less and more volume with the shape and atoms relaxed, at 0 K", "program": "dft", "known_error": "In our tests of r²SCAN on nine mostly stiff crystals without moments, the gap's dE/d ln V was on average 1.0 eV from the measured one and its dE/dP 7 meV per GPa, though a soft crystal's error per GPa can be many times that, and those tests say nothing of a magnet's slopes."}, "notes": ["Its molecules, chains or layers are only weakly bound to one another, so the modulus, and any slope per GPa, is rough.", "The remaining notes are on the crystal's structure and ground state.", "r²SCAN binds monovalent Cu in oxides too weakly against divalent Cu and the metal, by about 0.1 eV for each Cu atom in our test against measurement. So it makes Cu₂O unstable against CuO and Cu, though the real one is stable. r²SCAN binds monovalent Cu in halides too weakly against divalent Cu and the metal, by 0.3 to 0.5 eV for each Cu atom in our tests against measurement. So it makes the real CuCl, CuBr and CuI unstable, and halides with less Cu too stable.", "Without a U, the gap in r²SCAN+rVV10 of a compound with moments on an open d shell can be several times too narrow.", "r²SCAN+rVV10 can choose the wrong magnetic order, or give one to a crystal that really has none."], "caution": "Some of these results are doubtful; see the notes after them.", "structure": {"cell": {"a": 6.737, "b": 8.184, "c": 8.834, "alpha": 68.25, "beta": 73.52, "gamma": 71.2}, "sites": [["Cu", "2i", 0.2231, 0.4542, 0.0801], ["C", "2i", 0.1375, 0.224, 0.4584], ["C", "2i", 0.2259, 0.1103, 0.3417], ["C", "2i", 0.2422, 0.846, 0.8387], ["C", "2i", 0.2561, 0.9962, 0.8675], ["C", "2i", 0.2811, 0.7663, 0.0937], ["C", "2i", 0.2829, 0.3435, 0.437], ["C", "2i", 0.2958, 0.6426, 0.2573], ["O", "2i", 0.2487, 0.1954, 0.1834], ["O", "2i", 0.2738, 0.9432, 0.3958], ["N", "2i", 0.2582, 0.7046, 0.9805], ["N", "2i", 0.2798, 0.9436, 0.0279], ["N", "2i", 0.2759, 0.4844, 0.2787], ["H", "2i", -0.0186, 0.3098, 0.432], ["H", "2i", 0.1147, 0.1338, 0.5848], ["H", "2i", 0.223, 0.8323, 0.7271], ["H", "2i", 0.2536, 0.1335, 0.7896], ["H", "2i", 0.2334, 0.4037, 0.538], ["H", "2i", 0.2833, 0.0294, 0.0888], ["H", "2i", 0.3186, 0.6849, 0.353], ["H", "2i", 0.4476, 0.2624, 0.441], ["Cl", "2i", 0.2001, 0.4407, 0.8319]], "relaxed_in": "r²SCAN+rVV10", "starting_structure": "a measured one from the Crystallography Open Database"}, "values": {"gap_slope_with_pressure_meV_per_GPa": -7.9, "gap_slope_with_log_volume_eV": 0.15, "least_direct_gap_slope_with_log_volume_eV": 0.12, "log_moment_slope_with_log_volume": 0.06, "hydrostatic_bulk_modulus_GPa": 18.4}, "ground_state": {"method": "r²SCAN+rVV10", "program": "dft", "energy_above_hull_meV_per_atom": 210, "band_gap_eV": 1.68, "magnetic_order": "antiferromagnetic"}, "notes_on_the_results": {"notes": ["With 2% less and more volume (steps of 0.02 in ln V), and the shape and atoms relaxed, in the same magnetic order, the pressure changes by +0.40 and −0.33 GPa, which is a bulk modulus of 18.4 GPa. Each 1% of volume changes a by 0.45%, b by 0.13% and c by 0.25%, and the angles too.", "The r²SCAN+rVV10 gap changes by −3 meV when squeezed and by +3 meV when stretched, so dE/d ln V is 0.15 eV and dE/dP is −7.9 meV per GPa.", "The least direct gap changes by −3 meV when squeezed and by +2 meV when stretched, so its dE/d ln V is 0.12 eV and its dE/dP is −6.3 meV per GPa.", "The integral of the spin density's size, which is 0.05 μB per atom, changes by −0.12% when squeezed and by +0.11% when stretched, so d ln m/d ln V is 0.06.", "A slope of under 1 eV in the volume is within the method's error, so even its sign is unsure."]}, "run_times": {"this_property": ["r²SCAN+rVV10 relaxation in a fixed cell, 11 runs (88 atoms, 48 k-points, spin-polarised): from 82 s (4 steps) to 7.2 min (9 steps) on 16 vCPUs, summing to 36 min.", "r²SCAN+rVV10 single point with band energies, 3 runs (88 atoms, 48 k-points, bands at 48 k-points, spin-polarised): 68 to 89 s each on 16 vCPUs, summing to 4.0 min.", "Together these used 11 vCPU-hours."]}}